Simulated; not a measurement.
{"defect": "interstitial O", "place": "1.9 Å from the electrode's outer plane at interface 2", "stack": "amorphous HfO₂ between TaN(001) electrodes", "series": ["Interstitial O, in a stack of amorphous HfO₂ between TaN(001) electrodes, by its depth", "Interstitial O at the interface, for amorphous HfO₂ between electrodes, by the electrode", "Interstitials at interface 2, in a stack of amorphous HfO₂ between TaN(001) electrodes, by the element"], "model": "The clean cell has 301 atoms and an area of 126 Å², with sides of 11.2 and 11.2 Å. It repeats the electrode and the oxide with no vacuum, so it's a shorted capacitor with two interfaces, whose outer planes of metal are 18.6 Å apart. The electrode is 5 atomic planes of stoichiometric rock-salt TaN(001). It has r²SCAN's lattice. The oxide has its exact formula, with no further oxygen for the electrode. So thin a glass lies partly in layers along the electrodes. The learned potential PET-MAD melted the oxide and cooled it over 19 ps to its bulk's density, with springs that kept the electrode whole and the layers from mixing. r²SCAN took the lowest of 3 such stacks, moved oxygen between its faces and its middle to let out a frozen charge, tried 28 local disturbances on it (none of the last round lowered it by over 0.06 eV), and relaxed its atoms and period. It is one model, and a real interface has many structures. A barrier comes from a straight line through the oxide's inner potentials, extended towards the metal, though in a glass they can bend. ", "method": "Plane-wave PAW DFT, with waves that fade out about a cutoff of 510 eV and end at 561, a shifted 2×2×1 k-mesh and 0.2 eV of Gaussian smearing, extrapolated to none. The meta-GGA r²SCAN relaxed all the atoms. The screened hybrid HSE06, the meta-GGA LAK and the GGA PBEsol are single points on its structures. Each functional's last run had a search for lower electronic states, and a free spin unless a note says otherwise. A hybrid gives the oxide the widest gap of these, and is the least suited to the metal. The learned potential PET-MAD tried it in 14 voids of this region, and relaxed 29 more starts around the best. r²SCAN relaxed 3 of the resulting forms. Before r²SCAN's lowest form was chosen, another learned potential relaxed 64 distortions of the best so far, which gave no new form to try. The lattice is the clean stack's. Every formation energy includes r²SCAN's step to a 4×4×1 mesh, which is −0.02 eV. The oxide's band edges are its bulk's in the same functional, lined up by the potential at its inner atoms. A glass's lie in the tails of its bands. The cell is neutral, so any charge on the defect comes from the electrodes, whose Fermi level sets it. Every value is for this cell's 8.0 × 10¹³ defects per cm², with no correction to a lone defect. Inside the oxide that density favours smaller charges, lowers a positive defect's levels and raises a negative one's. No value has vibrations or temperature.", "known_errors": "Against 10 measured barriers for electrons, in stacks with stoichiometric interfaces, HSE06 was 1.34 eV off on average (42% of their size), mostly too low. That failed our check, as it did no better between like cases than predicting no change. Against 8 measured barriers for electrons, in stacks with oxidised interfaces, HSE06 was 0.80 eV off on average (25% of their size), mostly too low. That failed our check, as it did no better between like cases than predicting no change. A defect's shift of the barrier had the measured sign in 9 of 9 cases in HSE06, as a median over sites, though 7 of those medians were under 0.1 eV. No formation energy or size of a shift was checked. Where this model's barriers differ from a real gate's, a defect inside the oxide can take another charge there, and its energy differs by about its charge times that. In r²SCAN, doubling the cell's area (at one k-point) lowered the formation energies of charged defects inside the oxide by 0.07 to 0.21 eV in HfO₂ (four cases, averaging 3.5% of their mean size) and by 0.4 to 0.5 eV in SiO₂ (three, 23%). It moved two in amorphous Al₂O₃ by −0.1 and +0.7 eV, the second of which had rebuilt the small cell's glass, and two at an interface by up to 0.06 eV. A harder search, from other random starts, agreed within 0.02 eV in 22 of 23 sampled cases, and lowered one O vacancy in a glass by 1.4 eV (23%). Both used only PET-MAD. Further starts from another learned potential lowered 5 of 50 cases by over 0.1 eV, by a median of 0.4 eV (19%) and up to 4.8, and the method says whether this case had those. No search annealed, so a lower form can still be missed, above all in a glass.", "notes": ["In r²SCAN the bonding also changed over 5 Å from the defect (Hf145–O159, Hf155–O255, O175–Hf287 and O286–Hf297), which is particular to this model, and the bands' shifts include that dipole."], "conventions": "A formation energy exchanges atoms with O₂ molecules. Edges and peaks count from the Fermi level, and the near atoms' places from the defect, with z rising through the oxide from interface 1 to 2. The barrier runs from the Fermi level to the oxide's conduction edge. The bands' shift fades towards a far electrode because the two are shorted. The barrier's shift follows that of the bands back to the nearer interface, and a positive one raises the electrode's effective work function. A peak is one in the density of Kohn–Sham states on the oxide's atoms near the defect, between −5 and +2.8 eV, and isn't a charge transition level. An orbital of both spins that lay wholly on those atoms would count as two states.", "formation_energy_eV": {"HSE06": -4.14, "LAK": -3.71, "r²SCAN": -4.21, "PBEsol": -4.37}, "electron_barrier_of_the_clean_interface_eV": {"HSE06": 1.11, "LAK": 0.76, "r²SCAN": 0.78, "PBEsol": 0.62}, "shift_of_that_barrier_eV": {"HSE06": -0.13, "LAK": -0.13, "r²SCAN": -0.12, "PBEsol": -0.1}, "agreement_of_the_functionals": {"formation_energy": "the same sign in all, with a spread of 0.66 eV, or 16% of its mean size", "shift_of_the_barrier": "the same sign in all, with a spread of 0.03 eV, or 25% of its mean size"}, "relaxed_structure": {"r²SCAN": {"bonds_angstrom": {"O302": {"Hf143": 2.03, "Hf281": 2.09, "Ta21": 2.14}}, "new_bonds_between_host_atoms_angstrom": {"N9–Ta43": 2.24, "Hf145–O159": 2.73, "Hf155–O255": 2.25, "O175–Hf287": 2.4, "O245–Hf281": 2.82, "O247–Hf289": 2.24, "O286–Hf297": 2.8}, "broken_bonds_angstrom": {"N18–Hf216": 3.33, "O168–Hf216": 3.37, "O173–Hf230": 2.95, "O204–Hf289": 3.56, "Hf225–O255": 2.91, "Hf237–O247": 3.18, "Hf249–O298": 3.16, "O268–Hf287": 3.02}, "largest_move_of_a_host_atom_angstrom": {"within 5 Å": 1.15, "beyond": 0.58}, "near_atoms_angstrom": {"O302": [0.0, 0.0, 0.0], "Hf143": [-1.13, 1.66, -0.32], "Hf281": [1.99, 0.0, -0.65], "Ta21": [-0.44, -0.36, 2.06], "O204": [-2.05, 0.05, -1.31], "N9": [1.74, 0.25, 1.84], "O245": [0.91, 2.52, 0.0], "O218": [0.22, -1.24, -2.39], "O219": [1.88, -1.94, -0.08], "N17": [-0.11, -2.37, 1.31], "N10": [-1.08, 1.77, 1.89], "Hf289": [0.0, -2.82, -0.77], "O298": [1.63, 1.17, -2.27], "O224": [-1.15, 2.03, -2.36], "Ta14": [1.07, 2.31, 2.14], "Hf249": [-1.2, 0.05, -3.15], "O268": [-2.14, -2.65, -0.17]}}}, "other_minima_without_the_electronic_search": {"r²SCAN": [{"eV_higher": 0.08, "bonded_to": "three Hf and one Ta"}]}, "electrons": {"HSE06": {"oxide_edges_nearest_the_defect_in_the_clean_stack_eV": {"valence": -4.45, "conduction": 1.11}, "those_edges_as_the_layer_of_defects_shifts_them_eV": {"valence": -4.48, "conduction": 1.08}, "peaks_that_it_adds_in_that_gap": "none found", "bader_electrons_gained_by_the_electrode": -1.13, "bader_charges": {"O302": -1.35, "Hf143": 2.69, "Hf281": 2.75, "Ta21": 1.79}, "their_changes_from_the_clean_stack": {"Hf143": 0.08, "Hf281": 0.05, "Ta21": 0.09}, "spin_on_the_near_atoms_muB": 0.0, "shift_of_the_oxide's_bands_eV_by_distance_from_that_interface": {"5 Å": -0.06, "7 Å": -0.08, "10 Å": -0.08, "12 Å": -0.06, "15 Å": -0.04}}, "LAK": {"oxide_edges_nearest_the_defect_in_the_clean_stack_eV": {"valence": -3.82, "conduction": 0.76}, "those_edges_as_the_layer_of_defects_shifts_them_eV": {"valence": -3.86, "conduction": 0.72}, "peaks_that_it_adds_in_that_gap": "none found", "bader_electrons_gained_by_the_electrode": -1.14, "bader_charges": {"O302": -1.35, "Hf143": 2.7, "Hf281": 2.74, "Ta21": 1.84}, "their_changes_from_the_clean_stack": {"Hf143": 0.08, "Hf281": 0.05, "Ta21": 0.09}, "spin_on_the_near_atoms_muB": 0.0, "shift_of_the_oxide's_bands_eV_by_distance_from_that_interface": {"5 Å": -0.05, "7 Å": -0.09, "10 Å": -0.08, "12 Å": -0.06, "15 Å": -0.03}}, "r²SCAN": {"oxide_edges_nearest_the_defect_in_the_clean_stack_eV": {"valence": -3.67, "conduction": 0.78}, "those_edges_as_the_layer_of_defects_shifts_them_eV": {"valence": -3.7, "conduction": 0.74}, "peaks_that_it_adds_in_that_gap": "none found", "bader_electrons_gained_by_the_electrode": -1.11, "bader_charges": {"O302": -1.32, "Hf143": 2.65, "Hf281": 2.7, "Ta21": 1.77}, "their_changes_from_the_clean_stack": {"Hf143": 0.08, "Hf281": 0.05, "Ta21": 0.09}, "spin_on_the_near_atoms_muB": 0.0, "shift_of_the_oxide's_bands_eV_by_distance_from_that_interface": {"5 Å": -0.04, "7 Å": -0.08, "10 Å": -0.08, "12 Å": -0.05, "15 Å": -0.03}}, "PBEsol": {"oxide_edges_nearest_the_defect_in_the_clean_stack_eV": {"valence": -3.28, "conduction": 0.62}, "those_edges_as_the_layer_of_defects_shifts_them_eV": {"valence": -3.32, "conduction": 0.57}, "peaks_that_it_adds_in_that_gap": "none found", "bader_electrons_gained_by_the_electrode": -1.04, "bader_charges": {"O302": -1.27, "Hf143": 2.53, "Hf281": 2.58, "Ta21": 1.69}, "their_changes_from_the_clean_stack": {"Hf143": 0.08, "Hf281": 0.05, "Ta21": 0.1}, "spin_on_the_near_atoms_muB": 0.0, "shift_of_the_oxide's_bands_eV_by_distance_from_that_interface": {"5 Å": -0.05, "7 Å": -0.07, "10 Å": -0.07, "12 Å": -0.04, "15 Å": -0.02}}}, "run_times": ["survey of an interstitial's places with the learned potential PET-MAD (302 atoms): 232 s on 16 vCPUs (AMD EPYC).", "search of the defect's forms with the learned potential PET-MAD (302 atoms): 463 s on 16 vCPUs (Intel Xeon).", "relaxation with r²SCAN, 5 runs (301 to 302 atoms): 140 to 1,855 s each on 32 vCPUs (AMD EPYC, Intel Xeon).", "single point with r²SCAN, 4 runs (301 to 302 atoms): 437 to 2,556 s each on 32 vCPUs (AMD EPYC).", "relaxations with a learned potential, and not DFT (302 atoms): 18 s on one shared H100.", "single point with HSE06 (301 atoms): 314 s on one H200.", "single point with HSE06 (302 atoms): 379 s on one H100.", "single point with LAK, 2 runs (301 to 302 atoms): 1,322 to 3,452 s each on 32 vCPUs (AMD EPYC, Intel Xeon).", "single point with PBEsol, 2 runs (301 to 302 atoms): 747 to 2,007 s each on 32 vCPUs (AMD EPYC)."]}